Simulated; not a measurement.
{"material": "amorphous Hf₀.₇Ga₀.₃O₁.₃₅N₀.₃₄ on 4H-SiC", "family": "amorphous insulators on GaN and silicon carbide", "design": {"channel": "4H-SiC", "host": "Hf", "guest": "Ga", "share": 0.3, "nitrogen": 0.2}, "what": "one cell of amorphous Hf₀.₇Ga₀.₃O₁.₃₅N₀.₃₄", "formula": "Ga12Hf28N14O53", "method": "Quenched from the melt with the learned potential PET-MAD, which also gave the vibrations, and relaxed with its cell in r²SCAN (our DFT code). The gap with vibrations is from one snapshot, so its difference from the gap at rest is noisy. A gap is at Γ. It passes over one filled level for every 20 anions, and up to as many empty ones that are spread over fewer than ten atoms. The optical permittivity is from r²SCAN in VASP.", "check_against_measurements": {"summary": "Barriers for holes were compared with 18 photoemission values from three groups, mostly of simple oxides on GaN. A change of insulator within one group's values was 0.63 eV off, against 1.03 eV for predicting no change, but among the metal oxides alone it was hardly better than predicting no change. Barriers for electrons failed the same check (1.6 eV off, no better than no change), and oxynitrides, the interface's own dipole and the other properties are unchecked.", "properties": {"barrier for holes": {"bar": "missed, with an error in a change of 0.63 eV, where 0.5 was allowed and predicting no change gives 1.03", "least_change_taken_as_resolved": "0.65 eV"}}, "failed": {"barrier for electrons": "an error in a change of 1.63 eV, against a bar of 0.50 and 1.60 for predicting no change"}}, "known_limit": "Against 12 measured cases on GaN and SiC, ten of this method's conduction edges were within about 0.8 eV, as often high as low. MgO's was about 3 eV too low, and that of an oxide of Al and Ti 1.5 eV too high. So a change in the barrier for electrons between insulators was no better than predicting none.", "caveats": ["By our own rule, a cell is partly crystallised if its cations' strongest Bragg peak is over half a perfect crystal's. Glassy ones have 0.15 to 0.4 of it, and some lie between.", "The hybrid's gaps of these glasses can miss those of real films by about 2 eV either way. Silica's is 9.9 eV against a measured 8.9 (Afanas'ev and Stesmans, 2000), and MgO's barriers on GaN are 2.3 eV for holes and 0.1 for electrons, against a measured 1.2 and 2.8 (Supardan and colleagues, 2019)."], "quench_ps": 13.8, "partly_crystallised": false, "density_g_cm3": 8.015, "optical_permittivity_zz": 4.326, "gap_ev": {"r2scan": 3.433, "hse06": 4.314, "dielectric_dependent_pbe0": 4.894, "dielectric_dependent_pbe0_with_vibrations": 4.758}, "cations": {"Ga": {"anions_around": 4.417, "median_bond_angstrom": 1.926}, "Hf": {"anions_around": 6.143, "median_bond_angstrom": 2.108}}, "largest_force_left_ev_angstrom": 0.032, "structure_from_learned_potential": {"lattice_angstrom": [[11.252, 0.0, 0.0], [0.0, 11.252, 0.0], [0.0, 0.0, 11.252]], "sites_fractional": [["Hf", 0.6971, 0.1468, 0.5066], ["Hf", 0.0935, 0.5275, 0.2758], ["Ga", 0.9907, 0.912, 0.8481], ["Hf", 0.3535, 0.3959, 0.362], ["O", 0.5115, 0.4405, 0.7686], ["Hf", 0.3408, 0.6359, 0.1247], ["Hf", 0.1033, 0.8166, 0.1187], ["Hf", 0.4615, 0.5739, 0.646], ["N", 0.839, 0.8704, 0.3146], ["O", 0.5176, 0.4631, 0.3551], ["O", 0.2409, 0.7591, 0.2295], ["Hf", 0.4965, 0.7877, 0.8526], ["O", 0.3029, 0.2178, 0.4568], ["Hf", 0.2709, 0.3468, 0.1061], ["N", 0.2771, 0.5087, 0.2425], ["O", 0.2049, 0.2314, 0.9772], ["O", 0.1845, 0.1977, 0.206], ["O", 0.6459, 0.6212, 0.8509], ["O", 0.5199, 0.7571, 0.6734], ["Hf", 0.5136, 0.8731, 0.5296], ["O", 0.4167, 0.6707, 0.4882], ["Ga", 0.2258, 0.9076, 0.8668], ["N", 0.3833, 0.9264, 0.8395], ["N", 0.7293, 0.2937, 0.4079], ["O", 0.5463, 0.2711, 0.5737], ["Hf", 0.771, 0.9171, 0.0323], ["Hf", 0.273, 0.7406, 0.4061], ["Hf", 0.6243, 0.2937, 0.7564], ["O", 0.6253, 0.8833, 0.1479], ["Ga", 0.6148, 0.3943, 0.4694], ["Ga", 0.1417, 0.2217, 0.3647], ["O", 0.5768, 0.1185, 0.7848], ["O", 0.1161, 0.0457, 0.8831], ["N", 0.8538, 0.0602, 0.4655], ["O", 0.8299, 0.8555, 0.8464], ["O", 0.1051, 0.0746, 0.4381], ["Ga", 0.8844, 0.3541, 0.3993], ["O", 0.6767, 0.9448, 0.617], ["O", 0.9549, 0.8876, 0.5873], ["Hf", 0.8015, 0.5501, 0.6063], ["Ga", 0.8895, 0.3108, 0.6928], ["O", 0.9632, 0.896, 0.0198], ["O", 0.7609, 0.0752, 0.9443], ["O", 0.1484, 0.3892, 0.4058], ["Ga", 0.4216, 0.0671, 0.7621], ["Ga", 0.5659, 0.6294, 0.3948], ["O", 0.4233, 0.0182, 0.5999], ["Hf", 0.8748, 0.6868, 0.3152], ["O", 0.1251, 0.5804, 0.6676], ["N", 0.3379, 0.2147, 0.7451], ["Hf", 0.9916, 0.0718, 0.596], ["O", 0.9188, 0.0338, 0.7578], ["O", 0.1477, 0.4488, 0.87], ["O", 0.3551, 0.6361, 0.7858], ["O", 0.7799, 0.0557, 0.1816], ["Hf", 0.0612, 0.7431, 0.6006], ["Hf", 0.5457, 0.495, 0.9451], ["O", 0.2138, 0.929, 0.0376], ["O", 0.9734, 0.2305, 0.3327], ["O", 0.7733, 0.734, 0.0507], ["N", 0.9022, 0.492, 0.3016], ["O", 0.3879, 0.2969, 0.2244], ["O", 0.9613, 0.1576, 0.0773], ["Hf", 0.8103, 0.6791, 0.8769], ["O", 0.7603, 0.4218, 0.7268], ["Hf", 0.1862, 0.6215, 0.8362], ["Ga", 0.6843, 0.9538, 0.2806], ["N", 0.1066, 0.6311, 0.4345], ["O", 0.709, 0.6277, 0.2782], ["O", 0.0999, 0.421, 0.1219], ["O", 0.6518, 0.3253, 0.9321], ["O", 0.3817, 0.4662, 0.0217], ["Hf", 0.609, 0.702, 0.1332], ["O", 0.0126, 0.6779, 0.1993], ["Ga", 0.3754, 0.2774, 0.5985], ["Ga", 0.7741, 0.4778, 0.1914], ["O", 0.3659, 0.4399, 0.5566], ["Hf", 0.0063, 0.4328, 0.9727], ["N", 0.1945, 0.8388, 0.5347], ["Hf", 0.9265, 0.0569, 0.2896], ["O", 0.9256, 0.3012, 0.8708], ["N", 0.9294, 0.422, 0.5547], ["N", 0.4807, 0.6817, 0.0079], ["O", 0.9507, 0.5905, 0.939], ["Hf", 0.8197, 0.2337, 0.9971], ["O", 0.1995, 0.6782, 0.0141], ["O", 0.8507, 0.3859, 0.0802], ["Hf", 0.8003, 0.8754, 0.4957], ["O", 0.476, 0.6804, 0.2528], ["O", 0.8672, 0.6947, 0.492], ["O", 0.168, 0.0522, 0.6619], ["N", 0.6265, 0.5469, 0.545], ["Hf", 0.7321, 0.0164, 0.7747], ["O", 0.3773, 0.8973, 0.4096], ["N", 0.7673, 0.1895, 0.6768], ["Ga", 0.0838, 0.4887, 0.5338], ["O", 0.0411, 0.2379, 0.669], ["O", 0.6074, 0.0157, 0.4091], ["Hf", 0.1235, 0.0915, 0.0726], ["O", 0.6381, 0.783, 0.4391], ["O", 0.6308, 0.8923, 0.8985], ["N", 0.1105, 0.7985, 0.7965], ["Hf", 0.1678, 0.1948, 0.7932], ["O", 0.8811, 0.6615, 0.7132], ["O", 0.0674, 0.9724, 0.2152], ["Hf", 0.2618, 0.0064, 0.5122], ["O", 0.647, 0.5166, 0.0943]]}, "structure_after_r2scan": {"lattice_angstrom": [[11.214, -0.0, -0.02], [-0.0, 11.071, -0.076], [-0.02, -0.076, 11.479]], "sites_fractional": [["Hf", 0.6966, 0.1422, 0.5134], ["Hf", 0.0946, 0.5199, 0.2702], ["Ga", 0.9902, 0.9162, 0.8471], ["Hf", 0.3543, 0.3935, 0.3646], ["O", 0.5072, 0.4493, 0.7697], ["Hf", 0.3436, 0.6339, 0.1223], ["Hf", 0.1075, 0.8127, 0.1123], ["Hf", 0.4534, 0.5752, 0.648], ["N", 0.8421, 0.8647, 0.3287], ["O", 0.5181, 0.4609, 0.3578], ["O", 0.2433, 0.7627, 0.2231], ["Hf", 0.4955, 0.7902, 0.857], ["O", 0.2986, 0.2116, 0.4575], ["Hf", 0.2784, 0.3391, 0.1124], ["N", 0.2811, 0.5107, 0.2502], ["O", 0.2249, 0.2231, 0.9846], ["O", 0.1777, 0.1989, 0.2043], ["O", 0.6521, 0.6217, 0.8608], ["O", 0.5157, 0.7544, 0.6797], ["Hf", 0.5101, 0.8657, 0.5338], ["O", 0.4162, 0.6749, 0.4895], ["Ga", 0.2241, 0.9139, 0.8612], ["N", 0.3823, 0.9288, 0.8366], ["N", 0.7253, 0.2872, 0.4143], ["O", 0.5398, 0.2705, 0.5759], ["Hf", 0.7762, 0.9232, 0.0352], ["Hf", 0.2761, 0.7399, 0.3969], ["Hf", 0.616, 0.2969, 0.7516], ["O", 0.6323, 0.888, 0.1517], ["Ga", 0.6124, 0.3915, 0.4736], ["Ga", 0.1371, 0.2183, 0.3605], ["O", 0.5723, 0.1204, 0.7868], ["O", 0.1188, 0.0568, 0.876], ["N", 0.8561, 0.0575, 0.4796], ["O", 0.8293, 0.8561, 0.8539], ["O", 0.1004, 0.0699, 0.4337], ["Ga", 0.8783, 0.3499, 0.3977], ["O", 0.6724, 0.9408, 0.6243], ["O", 0.9527, 0.8843, 0.5974], ["Hf", 0.7961, 0.5506, 0.6079], ["Ga", 0.8862, 0.3127, 0.6891], ["O", 0.9692, 0.9103, 0.0166], ["O", 0.7582, 0.0804, 0.9483], ["O", 0.1464, 0.3868, 0.4022], ["Ga", 0.417, 0.0694, 0.7592], ["Ga", 0.5678, 0.627, 0.3955], ["O", 0.4227, 0.0174, 0.5998], ["Hf", 0.8898, 0.6828, 0.3258], ["O", 0.1226, 0.5766, 0.6626], ["N", 0.3361, 0.221, 0.7441], ["Hf", 0.9979, 0.0701, 0.6072], ["O", 0.9144, 0.0363, 0.7608], ["O", 0.1467, 0.4193, 0.8562], ["O", 0.3443, 0.6359, 0.7873], ["O", 0.8021, 0.0481, 0.1874], ["Hf", 0.0614, 0.7423, 0.5938], ["Hf", 0.5459, 0.4972, 0.9465], ["O", 0.2115, 0.9281, 0.029], ["O", 0.9675, 0.2247, 0.3303], ["O", 0.7794, 0.736, 0.0516], ["N", 0.9027, 0.4836, 0.2975], ["O", 0.3901, 0.2888, 0.2326], ["O", 0.9697, 0.1866, 0.0438], ["Hf", 0.8172, 0.6776, 0.881], ["O", 0.752, 0.423, 0.7216], ["Hf", 0.174, 0.6188, 0.8322], ["Ga", 0.6954, 0.9544, 0.2834], ["N", 0.0922, 0.6313, 0.4263], ["O", 0.7175, 0.6308, 0.2785], ["O", 0.1107, 0.4254, 0.1129], ["O", 0.6468, 0.3313, 0.9262], ["O", 0.384, 0.4631, 0.0286], ["Hf", 0.6133, 0.7048, 0.1366], ["O", 0.015, 0.6752, 0.1971], ["Ga", 0.3682, 0.2763, 0.5966], ["Ga", 0.7762, 0.4834, 0.1884], ["O", 0.359, 0.4406, 0.5553], ["Hf", 0.0101, 0.4295, 0.9705], ["N", 0.1921, 0.836, 0.5227], ["Hf", 0.9377, 0.0415, 0.3109], ["O", 0.9152, 0.3167, 0.8588], ["N", 0.9235, 0.4195, 0.5511], ["N", 0.4833, 0.6838, 0.0113], ["O", 0.9765, 0.5938, 0.9241], ["Hf", 0.8133, 0.2476, 0.9813], ["O", 0.203, 0.6714, 0.0106], ["O", 0.8516, 0.404, 0.0661], ["Hf", 0.7974, 0.872, 0.5056], ["O", 0.4799, 0.6807, 0.2533], ["O", 0.8679, 0.691, 0.4996], ["O", 0.1705, 0.046, 0.654], ["N", 0.6212, 0.5465, 0.5466], ["Hf", 0.7278, 0.0167, 0.7799], ["O", 0.3783, 0.8957, 0.4092], ["N", 0.7612, 0.19, 0.6825], ["Ga", 0.0764, 0.4879, 0.5268], ["O", 0.0411, 0.2398, 0.6761], ["O", 0.6159, 0.0073, 0.4129], ["Hf", 0.116, 0.0915, 0.0667], ["O", 0.6381, 0.7772, 0.4475], ["O", 0.6282, 0.8956, 0.9015], ["N", 0.1095, 0.7983, 0.796], ["Hf", 0.1712, 0.2232, 0.8064], ["O", 0.8728, 0.6619, 0.7172], ["O", 0.0692, 0.9701, 0.2098], ["Hf", 0.2621, 0.0086, 0.5083], ["O", 0.6431, 0.516, 0.0972]]}, "run_times": ["r²SCAN and HSE06 on the channel's crystal in our DFT code (8 atoms): 8 s on 16 vCPUs (Intel Xeon).", "melt, quench and vibrations of the glass with PET-MAD, 6 runs (107 atoms): 1,908 to 2,082 s each on 4 vCPUs (AMD EPYC).", "r²SCAN relaxation of the glass in our DFT code, 6 runs (107 atoms): 168 to 627 s each on 16 vCPUs (AMD EPYC, Intel Xeon).", "levels of the glass in our DFT code, once with HSE06 and twice with dielectric-dependent PBE0, 6 runs (107 atoms): 485 to 1,202 s each on 16 vCPUs (AMD EPYC, Intel Xeon).", "melt and quench of the insulator on the channel with PET-MAD, 10 runs (278 atoms): 1,210 to 4,407 s each on 16 vCPUs (AMD EPYC).", "r²SCAN relaxation of the stack in our DFT code, 10 runs (374 atoms): 203 to 678 s each on 16 vCPUs (AMD EPYC, Intel Xeon)."]}